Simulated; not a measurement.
{"material": "amorphous SiO₂/largely crystalline HfO₂ with an oxide layer of 50% Ba and 50% Y", "family": "dipole layers between amorphous silica and largely crystalline hafnia", "design": {"dopant": "Y", "codopant": "Ba", "share": 50}, "added_cations_1e14_per_cm2": {"Ba": 3.63, "Y": 3.63}, "method": "Learned potentials made this structure. NEP89 quenched the two films, and PET-MAD relaxed them, and then, with every mass set to 25 u, melted the middle of the stack at 5000 K, held it at 3200 K for 4.5 ps, cooled it to 1400 K in 9 ps and then to 100 K, and relaxed it. r²SCAN at 500 eV (PAW, Γ point, dipole correction) then relaxed it for up to 12 steps, towards 0.12 eV/Å. Atoms tagged 0 stayed where the potentials put them, and those tagged 2 moved as one body. The undoped stacks' and crystalline oxides' values were calculated beforehand in the DFT code, with the same PAW files. A threshold shift is the vacuum step of a blank, which is the same stack with a layer of HfO₂, less this stack's.", "check_against_measurements": "This method missed its check: for six elements, differences between mean shifts were 0.32 V off, where 0.25 was allowed and predicting no change gives 0.44. That supports a large change's direction, and not its size. The other quantities are unchecked. No measured shift was compared for Ba. Measured with Y alone, in other stacks: −0.14 V for 0.1 nm of its oxide, and −0.22 V for 0.7 nm (Zheng et al., IEEE Transactions on Electron Devices, 2022).", "limits": "There is no silicon channel, gate metal or fixed charge, and the layer was put at the interface by hand. The potentials have no explicit long-range electrostatics. PET-MAD's energies favour large dipoles more than r²SCAN's do, so it probably exaggerates differences between layers. The slab's free faces can set its gap. The melt's height is fixed by an assumed volume for each oxide, which the added thickness mostly repeats.", "note": "This is one small glass. Its step scatters from glass to glass by 0.6 to 1.2 V, depending on the layer, so only the mean of many is a prediction. A state's shares are as the DFT code divides it among the atoms, and another division would give other shares.", "zero_of_the_shifts": "The blank only adds HfO₂ to HfO₂, which should shift nothing, yet its vacuum step lies 0.26 ± 0.05 V from that of the stack with no layer, for an unknown cause. So the zero of these shifts is unsure by about that much, and those from the blank were mostly more negative than the measured ones.", "threshold_shift_of_all_cells_V": {"mean": -1.091, "standard_error": 0.063, "cells": 128, "mean_from_the_stack_with_no_layer": -0.827}, "r2SCAN": {"vacuum_step_hafnia_less_silica_eV": -1.377, "slab_gap_eV": 4.152, "highest_filled_state_shares": {"O": 0.94, "Si": 0.0, "Hf": 0.04, "Ba": 0.02, "Y": 0.0}, "lowest_empty_state_shares": {"O": 0.53, "Si": 0.02, "Hf": 0.27, "Ba": 0.1, "Y": 0.08}, "threshold_shift_V": -0.268, "largest_force_left_eV_per_angstrom": 0.632, "dopants": {"Ba": {"effective_coordination_number": 4.32, "oxygen_bond_angstrom": 2.627, "share_of_its_oxygens_on_Si": 0.39, "share_of_its_oxygens_on_Hf": 0.61}, "Y": {"effective_coordination_number": 5.28, "oxygen_bond_angstrom": 2.243, "share_of_its_oxygens_on_Si": 0.5, "share_of_its_oxygens_on_Hf": 0.5}}, "Si_O_Si_bridges": 43, "oxygens_on_one_Si": 10, "O_O_bonds": 0}, "structure_from_the_learned_potentials": {"cell_angstrom": [10.5, 10.5, 29.0], "elements": "O Si Si O O Si Si O O Si O O Si O O O O O Si O O O O O O O O O Si O O Si O O O Si Si O O O Si O O O Si O O Si O O Si Si Si O Si O O O O Si O O Si Si Si O Si Si O O O O O O Hf O Hf Hf O O O O Hf Hf O Hf O O O O O O Hf Hf O O Hf Hf O O Hf O O Hf Hf O O O O Hf Hf O O Hf O O Hf O O O O O Hf O O Hf O Hf O Hf O O O O Hf O O O Hf O O O O Hf O Ba O Y O O O O Ba O O Y O Ba Y O Y Ba", "tags": "011101000001011010001111010101010000000011110111101000111001010111011001112211222121221112221211221122122221111211211122121212111222221211221121111111111111111111", "positions_angstrom": [[0.079, 10.281, 7.424], [8.69, 3.725, 11.055], [6.741, 5.836, 10.22], [1.26, 3.616, 9.566], [1.404, 2.57, 7.22], [6.85, 3.219, 8.871], [5.028, 10.358, 6.788], [2.867, 2.865, 5.11], [10.083, 4.404, 7.443], [9.795, 4.608, 5.832], [2.537, 8.238, 8.192], [8.321, 3.181, 9.546], [1.362, 2.436, 5.598], [6.554, 9.485, 10.56], [4.244, 0.243, 10.614], [9.0, 10.304, 5.264], [7.998, 5.281, 11.072], [5.268, 10.115, 8.367], [1.043, 3.939, 8.02], [8.203, 4.44, 5.481], [8.716, 9.18, 9.034], [5.544, 6.142, 11.275], [1.494, 1.469, 11.15], [1.037, 9.49, 9.779], [4.459, 1.349, 6.484], [10.446, 10.134, 12.076], [0.972, 0.906, 5.208], [4.279, 8.193, 10.25], [0.024, 10.211, 5.786], [2.162, 3.951, 12.194], [4.045, 9.175, 6.255], [4.776, 1.817, 10.774], [6.815, 3.069, 7.264], [0.403, 8.743, 5.265], [2.076, 5.134, 7.625], [9.358, 0.05, 8.476], [3.682, 5.298, 7.847], [0.218, 3.483, 5.071], [10.279, 6.094, 5.382], [7.656, 1.917, 5.145], [4.099, 6.621, 10.681], [0.873, 6.069, 13.297], [7.981, 2.866, 12.176], [3.56, 2.8, 10.414], [0.621, 7.326, 6.005], [3.781, 5.649, 9.437], [5.173, 1.779, 12.333], [5.078, 9.563, 9.872], [7.135, 7.189, 9.436], [2.228, 7.192, 5.794], [10.348, 10.175, 13.713], [4.264, 2.882, 5.956], [7.805, 0.562, 6.01], [8.265, 0.832, 7.555], [0.509, 0.236, 10.691], [5.933, 2.133, 9.672], [6.284, 4.72, 9.152], [6.435, 10.212, 6.005], [4.238, 3.925, 7.213], [2.331, 5.417, 12.957], [4.31, 6.599, 7.093], [0.857, 6.942, 10.018], [3.308, 7.849, 6.803], [2.007, 3.015, 10.862], [1.08, 8.04, 8.894], [9.858, 0.911, 9.749], [7.058, 3.302, 5.693], [7.81, 8.485, 10.192], [3.057, 6.487, 11.901], [5.545, 3.432, 5.076], [0.199, 7.421, 7.589], [1.251, 0.254, 14.26], [9.882, 0.269, 20.253], [4.638, 5.68, 18.258], [4.287, 3.747, 22.403], [0.405, 3.75, 23.877], [5.859, 9.077, 19.88], [3.296, 7.3, 18.747], [5.702, 5.502, 21.92], [3.173, 5.497, 22.115], [2.847, 0.246, 23.926], [10.044, 2.205, 18.196], [6.951, 1.996, 23.503], [0.702, 5.539, 19.811], [8.424, 5.497, 22.115], [6.952, 8.995, 23.504], [3.632, 3.601, 16.595], [2.296, 2.017, 18.271], [8.957, 0.448, 14.182], [8.096, 7.245, 23.927], [5.656, 3.75, 23.875], [5.7, 2.0, 21.918], [3.296, 3.938, 18.463], [1.702, 8.994, 23.505], [4.63, 8.936, 18.304], [7.042, 7.457, 19.51], [1.702, 5.496, 23.506], [4.288, 7.247, 22.404], [9.791, 7.171, 20.206], [6.268, 2.414, 15.266], [1.701, 1.996, 23.503], [0.406, 0.25, 23.877], [3.726, 0.357, 16.269], [9.539, 3.747, 22.403], [9.538, 7.248, 22.404], [0.405, 7.251, 23.879], [0.451, 2.001, 21.92], [9.824, 3.794, 20.296], [7.07, 0.166, 19.852], [8.626, 7.066, 18.276], [6.001, 5.509, 19.748], [3.174, 8.996, 22.115], [8.385, 7.318, 16.333], [5.704, 0.871, 16.329], [8.097, 0.245, 23.926], [1.813, 3.816, 19.967], [8.581, 3.756, 18.714], [4.625, 3.72, 20.069], [2.846, 7.244, 23.928], [3.173, 1.998, 22.114], [4.599, 7.242, 20.326], [8.423, 8.997, 22.115], [3.323, 0.165, 18.393], [2.848, 3.746, 23.929], [9.916, 5.439, 18.177], [9.537, 0.248, 22.402], [4.496, 0.234, 20.265], [6.033, 1.985, 19.79], [7.258, 10.165, 16.88], [4.287, 0.247, 22.402], [5.655, 0.251, 23.876], [0.453, 5.501, 21.921], [8.424, 1.998, 22.113], [5.655, 7.25, 23.879], [0.62, 8.981, 19.753], [0.452, 9.0, 21.919], [1.848, 7.281, 20.147], [1.825, 0.163, 19.848], [6.952, 5.496, 23.505], [5.702, 9.0, 21.92], [4.934, 1.538, 18.172], [7.362, 5.319, 18.182], [8.098, 3.746, 23.928], [0.818, 1.991, 19.783], [7.393, 2.218, 18.181], [0.696, 6.968, 15.715], [7.13, 3.769, 20.165], [10.07, 6.37, 11.556], [9.737, 8.875, 18.234], [10.16, 4.174, 11.395], [10.022, 8.69, 14.322], [8.593, 8.012, 11.484], [5.34, 4.853, 15.468], [2.109, 5.671, 18.172], [3.14, 5.309, 14.325], [8.687, 0.394, 18.375], [6.048, 10.218, 14.511], [3.662, 10.206, 13.34], [7.067, 1.53, 13.445], [2.072, 8.832, 18.089], [7.922, 9.076, 15.124], [1.723, 2.281, 15.716]]}, "structure_after_r2SCAN": {"cell_angstrom": [10.5, 10.5, 29.0], "elements": "O Si Si O O Si Si O O Si O O Si O O O O O Si O O O O O O O O O Si O O Si O O O Si Si O O O Si O O O Si O O Si O O Si Si Si O Si O O O O Si O O Si Si Si O Si Si O O O O O O Hf O Hf Hf O O O O Hf Hf O Hf O O O O O O Hf Hf O O Hf Hf O O Hf O O Hf Hf O O O O Hf Hf O O Hf O O Hf O O O O O Hf O O Hf O Hf O Hf O O O O Hf O O O Hf O O O O Hf O Ba O Y O O O O Ba O O Y O Ba Y O Y Ba", "tags": "011101000001011010001111010101010000000011110111101000111001010111011001112211222121221112221211221122122221111211211122121212111222221211221121111111111111111111", "positions_angstrom": [[0.079, 10.281, 7.424], [8.764, 3.611, 11.117], [6.816, 5.776, 10.279], [1.223, 3.622, 9.567], [1.404, 2.57, 7.22], [6.907, 3.212, 8.869], [5.028, 10.358, 6.788], [2.867, 2.865, 5.11], [10.083, 4.404, 7.443], [9.795, 4.608, 5.832], [2.537, 8.238, 8.192], [8.371, 3.195, 9.56], [1.362, 2.436, 5.598], [6.621, 9.55, 10.524], [4.352, 0.255, 10.725], [9.0, 10.304, 5.264], [7.949, 5.135, 11.249], [5.268, 10.115, 8.367], [1.043, 3.939, 8.02], [8.203, 4.44, 5.481], [8.802, 9.183, 9.164], [5.576, 6.156, 11.264], [1.516, 1.476, 11.158], [1.135, 9.563, 9.69], [4.459, 1.349, 6.484], [10.358, 10.098, 11.872], [0.972, 0.906, 5.208], [4.367, 8.22, 10.206], [0.024, 10.211, 5.786], [2.46, 3.894, 12.054], [4.045, 9.175, 6.255], [4.814, 1.873, 10.717], [6.815, 3.069, 7.264], [0.403, 8.743, 5.265], [2.076, 5.134, 7.625], [9.358, 0.05, 8.476], [3.682, 5.298, 7.847], [0.218, 3.483, 5.071], [10.279, 6.094, 5.382], [7.656, 1.917, 5.145], [4.168, 6.65, 10.612], [1.029, 5.801, 13.108], [8.217, 2.543, 12.159], [3.558, 2.689, 10.115], [0.621, 7.326, 6.005], [3.815, 5.635, 9.428], [5.267, 2.121, 12.231], [5.125, 9.62, 9.88], [7.272, 7.125, 9.495], [2.228, 7.192, 5.794], [10.28, 9.603, 13.441], [4.264, 2.882, 5.956], [7.805, 0.562, 6.01], [8.265, 0.832, 7.555], [0.558, 0.27, 10.601], [5.999, 2.087, 9.607], [6.334, 4.71, 9.177], [6.435, 10.212, 6.005], [4.238, 3.925, 7.213], [2.522, 5.357, 12.809], [4.31, 6.599, 7.093], [0.757, 7.061, 10.074], [3.308, 7.849, 6.803], [2.089, 2.977, 10.758], [1.071, 8.069, 8.889], [9.92, 0.977, 9.674], [7.058, 3.302, 5.693], [7.83, 8.465, 10.256], [3.102, 6.577, 11.808], [5.545, 3.432, 5.076], [0.199, 7.421, 7.589], [1.159, -0.51, 14.173], [9.921, -0.826, 19.371], [4.686, 4.509, 17.403], [4.365, 2.644, 21.539], [0.483, 2.647, 23.014], [5.936, 7.97, 19.008], [3.378, 6.158, 17.904], [5.78, 4.399, 21.056], [3.25, 4.394, 21.251], [2.924, -0.857, 23.062], [10.029, 1.13, 17.307], [7.028, 0.893, 22.64], [0.759, 4.433, 18.93], [8.502, 4.395, 21.252], [7.029, 7.893, 22.64], [3.413, 2.634, 15.625], [2.211, 0.888, 17.336], [8.886, -0.251, 14.043], [8.174, 6.143, 23.064], [5.734, 2.647, 23.012], [5.777, 0.897, 21.054], [3.374, 2.722, 17.576], [1.78, 7.892, 22.641], [4.657, 7.822, 17.504], [7.094, 6.354, 18.644], [1.779, 4.393, 22.642], [4.366, 6.145, 21.541], [9.855, 6.066, 19.337], [6.458, 1.556, 14.757], [1.779, 0.894, 22.64], [0.483, -0.853, 23.013], [3.964, -0.787, 15.585], [9.616, 2.644, 21.54], [9.615, 6.146, 21.54], [0.482, 6.149, 23.016], [0.528, 0.898, 21.056], [9.877, 2.687, 19.414], [7.116, -0.926, 18.979], [8.619, 5.952, 17.369], [6.034, 4.389, 18.894], [3.252, 7.893, 21.252], [8.341, 6.386, 15.475], [5.849, -0.04, 15.703], [8.174, -0.857, 23.062], [1.88, 2.682, 19.066], [8.598, 2.644, 17.837], [4.68, 2.665, 19.299], [2.924, 6.141, 23.064], [3.251, 0.896, 21.251], [4.671, 6.101, 19.463], [8.501, 7.895, 21.252], [3.36, -0.891, 17.577], [2.925, 2.643, 23.065], [9.943, 4.329, 17.286], [9.615, -0.855, 21.538], [4.578, -0.83, 19.377], [6.069, 0.909, 18.967], [7.161, 8.959, 16.168], [4.364, -0.855, 21.539], [5.732, -0.852, 23.012], [0.53, 4.399, 21.057], [8.501, 0.895, 21.25], [5.732, 6.148, 23.015], [0.696, 7.89, 18.921], [0.529, 7.898, 21.056], [1.921, 6.178, 19.291], [1.877, -0.907, 19.043], [7.03, 4.393, 22.641], [5.78, 7.897, 21.057], [4.791, 0.815, 17.405], [7.393, 4.212, 17.31], [8.175, 2.643, 23.064], [0.832, 0.89, 18.909], [7.376, 1.054, 17.309], [0.824, 6.643, 15.409], [7.196, 2.653, 19.301], [10.05, 6.374, 11.662], [9.838, 7.755, 17.367], [10.2, 4.167, 11.455], [10.009, 7.985, 13.564], [8.335, 7.981, 11.693], [5.351, 3.856, 14.586], [2.156, 4.549, 17.351], [3.378, 5.406, 14.139], [8.734, -0.746, 17.487], [6.069, 9.556, 13.753], [3.528, 9.265, 13.167], [7.116, 0.903, 12.876], [2.142, 7.77, 17.288], [7.791, 8.16, 14.2], [1.155, 1.878, 15.048]]}, "run_times": ["melt and quench of 2 cells with the learned potential PET-MAD, 64 runs (162 atoms): 2,029 to 4,530 s each on 4 vCPUs (AMD EPYC, Intel Xeon).", "r²SCAN relaxation, 128 runs (162 atoms): 105 to 1,453 s each on 16 vCPUs (AMD EPYC, Intel Xeon).", "HSE06 single point, 4 runs (162 atoms): 361 to 460 s each on 16 vCPUs (AMD EPYC)."]}